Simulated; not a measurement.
{"fragment": "CH3CNHCH3", "formula": "C3H7N", "face": "NiSi(111)", "about": "Part of a network of reactions for the thermal atomic layer deposition of NiSi on itself. The slab was cut from the crystal at rev-vdW-DF2's lattice (a = 5.156, b = 3.364, c = 5.600 Å), and is 8.2 Å thick, with its lowest 57% of atoms held and Ni and Si outermost. In rev-vdW-DF2 it had the lowest surface energy, by only 1 to 3%, of 39 endings of 9 low-index faces that aren't polar, each in its smallest cell, at chemical potentials midway between those of the film's equilibria with its two neighbouring solids. In rev-vdW-DF2's tests of this slab with Cl, CO and an adatom, a finer k-mesh than the energies' moved an energy of adsorption by up to 0.01 eV (0.8%), a wider cell (where the site was the same) by 0.009 eV (0.7%), and more held layers by 0.03 eV (2.3%), where the percentages are of those energies' mean size.", "method": "Plane-wave PAW DFT. rev-vdW-DF2 made the structures and vibrations, from starts that learned potentials proposed, and r²SCAN+rVV10, optB88-vdW and RPBE are single points on those structures. optB88-vdW is close kin to rev-vdW-DF2, so their agreement shows little, and RPBE has no dispersion, so it binds large fragments too weakly. A star marks what is adsorbed. Each fragment is alone in its cell on a clean face, where a film that grows is crowded and rough. Energies are electronic, with no zero-point energy unless they say so. The slab is Ni42Si48, with its lowest 51 atoms held, in a cell of 1.16 nm² by 25 Å, with a dipole correction. Its k-mesh is 2×2 shifted for structures and 3×3 shifted for energies, which are extrapolated from a Gaussian smearing of 0.2 eV. Each energy had a search for lower electronic states. rev-vdW-DF2's also tested for a magnet, and the other methods have spin only where it found one. Free molecules and solids were relaxed in rev-vdW-DF2 too, in cells and meshes of their own, and each method has one cutoff for them and the slab. Atoms count as bonded within 1.22 times the sum of their covalent radii plus 0.1 Å, and hollows of different stacking aren't told apart. Wavenumbers are with the slab held still, so by the reduced mass the stretch of a bond to one of its atoms is too low, by up to about half where that atom is much the lighter.", "search": "The learned potential PET-MAD relaxed 112 starts, which were made by docking it at random sites. It then tried 64 changes to the lowest. Another learned potential relaxed 144 more starts. DFT relaxed 2 of the proposed structures.", "known_errors": ["Against 9 binding energies of H, O and small molecules on Ru, Rh and Ir, derived from measurements, the mean absolute error was 0.33 eV (29% of the mean size) in rev-vdW-DF2, 0.49 (43%) in r²SCAN+rVV10, 0.33 (29%) in optB88-vdW and 0.29 (25%) in RPBE. In rev-vdW-DF2, all of them were too strong. RPBE's error is mostly that of NH₃ and two alkanes, which it binds too weakly or not at all. In rev-vdW-DF2, 7 differences between them of over 0.2 eV (0.61 on average) were 25% off, and 100% had the right sign. So rev-vdW-DF2 missed our pass mark (0.2 eV and 25%, with differences under 50% off and 85% right in sign). Trends between faces are barely tested. No measured case had a halogen, a precursor or a large ligand, or was on Mo or a compound.", "A random 75 early fragments were searched again, about three times as hard and from another seed. In rev-vdW-DF2 that found a state over 0.1 eV lower (3% of a mean formation energy) in 6 of them, by at most 0.8 eV. The larger ones among them had had about 50 to 65 starts on PET-MAD, where later ones have 112."], "formation_energy_eV": {"reaction": "3 CH4(g) + NH3(g) → CH3CNHCH3* + 4 H2(g)", "rev-vdW-DF2": 1.62, "r²SCAN+rVV10": 1.75, "optB88-vdW": 1.61, "RPBE": 3.12, "range": "1.51 eV, 75% of their mean size (0.14 eV without RPBE)", "signs": "agree"}, "in_rev-vdW-DF2": {"bonded": "C to 2 Si; N to 1 Si", "bonds_to_the_slab_Å": {"C5–Si(s)": [1.95, 1.99], "N6–Si(s)": [1.99]}, "own_bonds_Å": {"C1–C5": 1.52, "C5–N6": 1.53, "N6–C8": 1.49}, "bader_charge_e": -1.27, "bader_charges_e": {"C1": 0.02, "C5": -0.91, "N6": -1.15, "C8": 0.27}, "work_function_eV": {"clean": 4.92, "with_it": 3.95}, "largest_move_of_a_slab_atom_Å": 0.24, "wavenumbers_cm-1": "122 138 159 189 209 272 311 339 399 539 568 743 973 998 1015 1020 1069 1125 1183 1340 1351 1390 1415 1428 1436 1450 2900 2952 2966 3000 3032 3042 3242", "poses_and_their_eV_above_it_on_the_structures_mesh": [["C to 2 Si; N to 1 Si", 0.0], ["C to 2 Si; N to 1 Si", 0.02]], "structure_Å": "C1 0.00 0.00 2.35; H2 0.70 -0.52 3.03; H3 -0.53 0.78 2.92; H4 -0.76 -0.73 2.04; C5 0.72 0.54 1.13; N6 1.88 1.46 1.53; H7 2.56 0.87 2.05; C8 1.50 2.61 2.40; H9 2.39 3.25 2.54; H10 1.14 2.25 3.38; H11 0.71 3.18 1.90; Si(s) -0.32 1.40 -0.28; Si(s) 1.45 -0.75 -0.19; Si(s) 2.87 1.95 -0.12"}, "run_times": ["a search for a fragment's poses with the learned potential PET-MAD (101 atoms): 567 s on 16 vCPUs (AMD EPYC).", "relaxations with a learned potential, and not DFT (101 atoms): 28 s on one shared H100.", "rev-vdW-DF2 relaxation of a slab, 3 runs (90 to 101 atoms): 40 to 272 s each on 16 vCPUs (AMD EPYC, Intel Xeon).", "rev-vdW-DF2 single point on a slab, with a search for lower electronic states, 3 runs (90 to 101 atoms): 27 to 264 s each on 16 vCPUs (AMD EPYC).", "r²SCAN+rVV10 single point on a slab, with a search for lower electronic states, 2 runs (90 to 101 atoms): 126 to 145 s each on 16 vCPUs (AMD EPYC).", "optB88-vdW single point on a slab, with a search for lower electronic states, 2 runs (90 to 101 atoms): 44 to 61 s each on 16 vCPUs (AMD EPYC).", "RPBE single point on a slab, with a search for lower electronic states, 2 runs (90 to 101 atoms): 29 to 82 s each on 16 vCPUs (AMD EPYC, Intel Xeon).", "rev-vdW-DF2 force constants of an adsorbate by finite differences in the DFT code, 2 runs (101 atoms): 407 to 1,330 s each on 16 vCPUs (AMD EPYC, Intel Xeon)."]}